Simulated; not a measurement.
{"formula": "Tm2V2O7", "space_group": "Fd-3m", "property": "Bader charges", "method": {"name": "r²SCAN+U (U = 1 eV on V), with Bader's analysis of the density", "program": "our DFT code", "known_error": "In our tests on ten compounds of lanthanides with 4f in the core, our DFT code's charge on the lanthanide was 0.03 to 0.08 e higher than VASP's, and no other element's differed by more."}, "notes": ["Sites are numbered by element in the order of the structure's list, and are given only where an element's atoms differ by 0.05 e or more.", "A Bader charge is not an oxidation state: in a salt it's usually smaller, and in an alloy it also counts how the atoms share the space.", "Our own script averages the atoms' charges, and gives any maximum of the density on a bond between two like atoms of a non-metal or metalloid to those atoms.", "The remaining notes are on the crystal's structure and ground state.", "Tm is calculated as trivalent, with its 4f electrons held in the core, so their moment and levels are left out. Its PAW file is pslibrary's, regenerated with an added f projector that was set by agreement with VASP.", "Tm's empty 4f level may really lie below the conduction band, and narrow the gap.", "r²SCAN+U can choose the wrong magnetic order, or give one to a crystal that really has none.", "A U can give moments to a compound with one d electron that really has none, as it does the metal SrVO₃, and VO₂, whose ions really pair."], "caution": "The crystal's structure or ground state is in some doubt; see the notes after the results.", "structure": {"origin_choice": 2, "cell": {"a": 9.903}, "sites": [["Tm", "16c", 0, 0, 0], ["V", "16d", 0.5, 0.5, 0.5], ["O", "8a", 0.125, 0.125, 0.125], ["O", "48f", 0.4176, 0.125, 0.125]], "relaxed_in": "r²SCAN+U (U = 1 eV on V)", "starting_structure": "a calculated one from the Materials Project"}, "values": {"mean_charges_e": {"Tm": 2.24, "V": 2.26, "O": -1.28}, "charges_of_unlike_sites_e": {"O1": -1.43, "O2": -1.26}, "mean_basin_volumes_Å3": {"Tm": 11.8, "V": 6.9, "O": 12.0}}, "ground_state": {"method": "r²SCAN+U", "program": "our DFT code", "energy_above_hull_meV_per_atom": 33, "magnetic_order_without_4f_moments": "ferromagnetic"}, "notes_on_the_results": {"notes": ["The remaining notes are on the crystal's structure and ground state.", "Learned potentials relaxed some other structures of this formula and put them higher, and DFT didn't calculate them, so one may still be lower."]}, "run_times": {"this_property": ["Our DFT code, r²SCAN+U single point with Bader charges (22 atoms, 6×6×6 k-mesh, spin-polarised): 47 s on 4 vCPUs (AMD EPYC)."]}}